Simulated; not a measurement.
{"formula": "Sr2Pd3Sn5", "space_group": "Ibam", "property": "orbital make-up of the electronic states", "method": {"name": "r²SCAN, with Löwdin's projections of the states", "program": "our DFT code", "known_error": "In our tests on 61 crystals, our DFT code and VASP agreed within 0.05 eV on a centre and 1 point on a share nine times in ten, but another choice of orbitals often changes a share by 10 to 60% of itself, and typically moves a centre by 0.1 eV, or by 0.3 for an early metal's d and 0.7 for a metal's p."}, "notes": ["Our DFT code projects the states on free atoms' orbitals, made orthogonal by Löwdin's method, and our own script averages over energy, so counts and shares are approximate.", "A shell's centre is the mean energy of the middle 80% of its filled states, over all its element's atoms, and its marks are the means around their 10% and 90% points. Its count includes its share of the bonds, so a formally empty shell has one too.", "Energies are from the Fermi level, and states are counted down to −12 eV, or −17 for Sn 5s and Sn 5p. A shell may have gaps between its marks, so its centre is a mean and needn't be a level. Weight in a distant band can pull a mark far out, and the centre too.", "Densities of states are of both spins, and are converged to about 5%, except beside narrow peaks and in dips. Those at the Fermi level are averaged over about 0.1 eV, so beside a steep edge they take in its tail.", "The rest of the states lies in shells that aren't named, such as most elements' outer s, or in no orbital, as between the atoms. Most metals' empty p shells aren't projected on, so their neighbours' counts and shares take in part of that weight.", "The empty d shell of Sr is projected on for the shares, and not for the counts.", "The d shell of Sr is wide enough to take in part of the neighbours' states, so its weight at the Fermi level can be too high.", "These states are calculated without spin–orbit coupling, which would split Sn 5p."], "structure": {"cell": {"a": 11.272, "b": 13.003, "c": 6.601}, "sites": [["Sr", "8j", 0.2355, 0.3615, 0], ["Pd", "4a", 0, 0, 0.25], ["Pd", "8j", 0.1133, 0.6343, 0], ["Sn", "4b", 0.5, 0, 0.25], ["Sn", "8g", 0, 0.2335, 0.25], ["Sn", "8j", 0.1563, 0.0961, 0]], "relaxed_in": "r²SCAN", "starting_structure": "a calculated one from the Open Quantum Materials Database"}, "values": {"filled_shells": {"Pd 4d": {"electrons_per_atom": 9.4, "centre_eV": -3.37, "lower_mark_eV": -4.6, "upper_mark_eV": -2.0}, "Sn 5s": {"electrons_per_atom": 1.5, "centre_eV": -7.42, "lower_mark_eV": -9.8, "upper_mark_eV": -2.2}, "Sn 5p": {"electrons_per_atom": 2.9, "centre_eV": -2.85, "lower_mark_eV": -6.3, "upper_mark_eV": -0.6}}, "states_at_the_fermi_level_per_eV_per_atom": 0.34, "mean_states_per_eV_per_atom_in_ranges_from_the_fermi_level": {"−1.5 to 0 eV": 0.46, "−0.3 to 0 eV": 0.35, "0 to 0.3 eV": 0.36, "0 to 1.5 eV": 0.32}, "shares_at_the_fermi_level_percent": {"Sn 5p": 50, "Sr 4d": 18, "Pd 4d": 16, "Sn 5s": 9, "the rest": 7}, "states_at_the_fermi_level_per_eV_per_atom_of_its_element": {"Sr 4d": 0.31, "Pd 4d": 0.18, "Sn 5s": 0.06, "Sn 5p": 0.35}}, "ground_state": {"method": "r²SCAN", "program": "our DFT code", "energy_above_hull_meV_per_atom": 0, "magnetic_order": "none"}, "notes_on_the_results": {"notes": ["Within 1.5 eV of the Fermi level the density of states, per eV and atom and averaged over about 0.1 eV, is highest (0.56) at −0.85 eV. Within 1.5 eV of the Fermi level it is lowest (0.24) at +1.45 eV."]}, "run_times": {"this_property": ["Our DFT code, r²SCAN single point with density of states, 2 runs (20 atoms, 6×6×6 k-mesh, 11×11×11 k-mesh for the density of states): 89 s to 2.0 min each on 16 vCPUs (AMD EPYC).", "Of these, the runs added for the analysis of the shells (methods run: r²SCAN) used 24 vCPU-minutes.", "Of these, the runs added for the analysis of the Fermi level (methods run: r²SCAN) used 31 vCPU-minutes.", "A calculation may also rest on runs that weren't added for it."]}}